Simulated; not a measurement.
{"formula": "Mn3TiO8", "space_group": "P6_3mc", "property": "piezoelectric response", "method": {"name": "r²SCAN+U (U = 1.7 eV on Mn and 1.4 eV on Ti), from the Berry phases and stresses of strained cells, the Born charges and the vibrations at Γ, at 0 K, with those charges from Berry phases, and with the electronic permittivity in HSE06, in its magnetic order", "program": "dft", "known_error": "In our tests of r²SCAN on three crystals like wurtzite, d₃₃ was 2 to 20% from the measured one, and a soft crystal's coefficients, or those whose electrons' and atoms' parts largely cancel, can be much further off; none of those tests was on a magnet."}, "notes": ["Perturbation theory here doesn't take r²SCAN with spin, so the electronic permittivity, on which k² and g rest in part, is HSE06's. In our tests HSE06's electronic permittivity was 5% below the measured one in MnO, and 7 to 25% below PBEsol+U's in four oxides.", "The coefficients are the independent ones of one domain, in Voigt's notation, with x along a and y in the plane of a and b. e is for a held strain, and d for a free crystal. Both change sign in the inverted crystal.", "The remaining notes are on the crystal's structure and ground state.", "In our tests on oxides, the gap in r²SCAN with a U missed measured ones by 0.5 eV on average, and was about as often too wide as too narrow.", "r²SCAN+U can choose the wrong magnetic order, or give one to a crystal that really has none."], "caution": "Some of these results are doubtful; see the notes after them.", "values": {"largest_longitudinal_e_C_per_m2": 0.74, "largest_longitudinal_d_pC_per_N": 3.1, "largest_shear_d_pC_per_N": 5.2, "size_of_hydrostatic_d_pC_per_N": 4.3, "largest_longitudinal_g_mV_m_per_N": 18.0, "largest_thickness_coupling_k2_percent": 1.4, "largest_shear_thickness_coupling_k2_percent": 1.1, "largest_clamped_film_e31f_C_per_m2": 0.25, "largest_harvesting_figure_GPa": 0.34, "e_C_per_m2": {"e15": 0.35, "e31": 0.55, "e33": 0.72}, "d_pC_per_N": {"d15": 5.2, "d31": 0.8, "d33": 2.7}, "elastic_constants_GPa": {"C11": 302, "C12": 94.2, "C13": 89.7, "C33": 213, "C44": 68.2}}, "structure": {"cell": {"a": 5.686, "c": 8.936}, "sites": [["Mn", "6c", 0.1681, 0.8319, 0], ["Ti", "2b", "1/3", "2/3", 0.2821], ["O", "2a", 0, 0, 0.1032], ["O", "2b", "1/3", "2/3", 0.8908], ["O", "6c", 0.1653, 0.8347, 0.3874], ["O", "6c", 0.4805, 0.5195, 0.1206]], "relaxed_in": "r²SCAN+U (U = 1.7 eV on Mn and 1.4 eV on Ti)", "starting_structure": "a calculated one from the Alexandria database"}, "ground_state": {"method": "r²SCAN+U", "program": "dft", "energy_above_hull_meV_per_atom": 49, "magnetic_order": "ferromagnetic"}, "notes_on_the_results": {"notes": ["The longitudinal e is largest in size along any direction 28° from c, at +0.74 C/m². Of that, +0.24 comes from the electrons with the atoms held, and +0.50 from the atoms' shifts, to which the vibration at 495 cm⁻¹ (78% O and 20% Mn, by kinetic energy) gives +0.47.", "A plate's most nearly longitudinal thickness vibration has a coupling k² of up to 1.4%, with the plate's normal along any direction 23° from c. Along it, the static permittivity with the cell held is 19.8, and the stiffness against stretching is 218 GPa. A shear thickness vibration's k² is up to 1.1%, with the normal along any direction normal to c. Its motion is along (x, y, z) = (0.00, 0.00, 1.00) if the normal lies along x, with an e of 0.35 C/m² in size and a stiffness at zero field of 68.2 GPa. The static permittivity along that normal is 18.1.", "In a film that its substrate holds in the plane, the transverse coefficient e₃₁,f, which is the charge on its faces for a stretch in the plane, is up to 0.25 C/m² in size, with the film's normal along c. With that normal, e₃₁,f is +0.25 C/m² for any stretch in the plane. Of the +0.25, −0.27 comes from the electrons with the atoms held, and +0.52 from the atoms' shifts, to which the vibration at 284 cm⁻¹ (74% Ti and 17% O, by kinetic energy) gives +0.96. The harvesting figure e₃₁,f²/ε is up to 0.34 GPa, with the normal along c, where the film's relative permittivity is 20.4.", "In size, the largest longitudinal d is 3.1 pC/N, along any direction 38° from c. The largest voltage coefficient g of a plate with electrodes on its faces, which is d over the free crystal's permittivity, both along its normal, is 18.0 mV m/N, along any direction 41° from c. The largest shear coefficient of any cut is 5.2 pC/N in size, with the field along any direction normal to c, and the shear in a plane that contains the field. The hydrostatic coefficient, which is the polarisation that an equal pressure on all sides gives, is 4.3 pC/N in size. For a field along the polar axis, in whichever sense gives the larger result, the least of the three principal strain coefficients is 0.8 pC/N. That is no further from zero than its error of 0.8 pC/N, so its sign isn't settled.", "For comparison, the crystal was relaxed again and calculated wholly in PBEsol, with a U of 3.9 eV on Mn. Its volume there is 0.1% larger. Its gap on the k-mesh is then 1.58 eV. That gives a largest longitudinal e of 0.81 C/m² and d of 3.8 pC/N. That relaxation, and any run in PBEsol with phonons or Berry phases, count in this record's times, but not in its values.", "The remaining notes are on the crystal's structure and ground state.", "Learned potentials relaxed some other structures of this formula and put them higher, and DFT didn't calculate them, so one may still be lower."]}, "run_times": {"this_property": ["r²SCAN+U finite-difference Γ-point phonons with their ground state (24 atoms, 75 k-points, spin-polarised): 5.6 min on 16 vCPUs (Intel Xeon).", "r²SCAN+U single point with Berry-phase polarisation, 4 runs (24 atoms, spin-polarised): from 45 s (100 k-points) to 48 s (75 k-points) on 4 vCPUs (Intel Xeon), summing to 3.1 min.", "r²SCAN+U single point with Berry-phase polarisation, 20 runs (24 atoms, spin-polarised): from 12 s to 61 s (both of those: 100 k-points) on 16 vCPUs, summing to 12 min.", "HSE06 single point (24 atoms, 18 k-points, spin-polarised): 48 s on 16 vCPUs (Intel Xeon).", "HSE06 DFPT permittivity and Born charges with their ground state (24 atoms, 18 k-points, further k-points of its own for the field's response, spin-polarised): 5.2 min on 32 vCPUs (Intel Xeon).", "PBEsol+U single point, 2 runs (24 atoms, spin-polarised): 17 s (48 k-points) and 31 s (245 k-points) on 4 vCPUs (AMD EPYC).", "PBEsol+U relaxation (24 atoms, 48 k-points, spin-polarised, 7 steps): 25 s on 4 vCPUs (AMD EPYC).", "PBEsol+U single point with band energies, 2 runs (24 atoms, 245 k-points, spin-polarised): 17 s (bands at 17 k-points) and 24 s (bands at 50 k-points) on 16 vCPUs (AMD EPYC).", "PBEsol+U DFPT Γ-point phonons, permittivity and Born charges with their ground state (24 atoms, 75 k-points, further k-points of its own for the field's response, spin-polarised): 4.3 min on 16 vCPUs (Intel Xeon).", "PBEsol+U single point with Berry-phase polarisation, 3 runs (24 atoms, 144 k-points, spin-polarised): 46 to 49 s each on 4 vCPUs (Intel Xeon), summing to 2.4 min.", "PBEsol+U single point with Berry-phase polarisation, 2 runs (24 atoms, 144 k-points, spin-polarised): 14 to 35 s each on 16 vCPUs.", "Together these used 9.6 vCPU-hours."]}}